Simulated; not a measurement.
{"title": "Cd dissolved in hexagonal VN", "series": ["Cd in conducting nitrides, between the sites", "Cd in conducting nitrides, on a metal's site", "Cd in conducting nitrides, on a non-metal's site", "Guests in hexagonal VN, between the sites", "Guests in hexagonal VN, on the N site", "Guests in hexagonal VN, on the V site"], "method": "Plane-wave PAW DFT in our DFT code, in a neutral periodic cell of the ideal crystal, of fixed size, at 0 K, with no zero-point energy or spin–orbit coupling. The learned potential PET-OMat-S 1.0 proposed starting structures, and gives none of the values. r²SCAN relaxed them with quicker settings: a 2×2×2 k-mesh, a smearing of 0.2 eV, coarser grids, larger cores for a host's late metals, and plane waves that fade out around 390 eV. r²SCAN's energies are single points at those structures, on a 6×6×6 mesh (interpolated from a coarser one) with that cutoff at 510 eV and a search for lower electronic and magnetic states, and are extrapolated from a smearing of 0.1 eV to none. PBEsol, RPBE and optB86b-vdW gave single points on the coarse mesh, with spin only where r²SCAN has moments and with those structures stretched to each one's own lattice, and take r²SCAN's correction for the mesh.", "definitions": "A solution energy is that of putting one guest atom in the crystal, and is positive where that costs energy. The guest comes from hexagonal close-packed Cd. A removed host atom goes to a reservoir at either of two limits. Each is where the host meets that pure element (body-centred cubic V; N₂ gas) or, if that comes first, where the other element's vacancies cost nothing. Each method has its own limits, which are named as in r²SCAN. These are outer bounds, which ignore antisites, the host's other compounds and any that the guest would form. A relaxation volume is by how much the defect would swell the crystal at a fixed shape (which the bulk modulus also assumes), from the cell's pressure. The strain energy is roughly what that swelling would take off the solution energy, and hasn't been taken off. A route's highest saddle includes the making of any vacancy, and so is its activation energy in equilibrium, along its easiest direction. Routes and sites that aren't listed aren't compared, and may be lower.", "known_errors": "These solution energies haven't been checked against measurements. Interstitials' barriers in compounds haven't been checked against measurements. In compounds, activation energies were on average 51% off the measured ones, and 9 of 10 were too high. That misses our mark for the values. In tests, a final mesh 1.6 times as dense moved 9 solution energies by 0.03 eV on average (0.9% of their size, and 0.06 eV at most). Cells of twice the size moved 15 solution energies by 0.05 eV on average (1.4% of their size, and 0.19 eV at most). VASP in our DFT code's place moved 9 solution energies by 0.01 eV on average (0.3% of their size, and 0.03 eV at most).", "doubts": ["Some of these results are doubtful; see the notes after them."], "host": {"name": "hexagonal VN", "structure": "WC type", "space_group": "P-6m2 (187)", "r²SCAN lattice constants, Å": [2.728, 2.728, 2.633], "r²SCAN bulk modulus, GPa": 359, "supercell": "128 sites, at least 10.53 Å from their images", "formation energy, eV per atom": {"r²SCAN": -1.35, "PBEsol": -1.38, "RPBE": -0.97, "optB86b-vdW": -1.37}, "r²SCAN mean Bader charges, e": {"V": 1.49, "N": -1.49}, "r²SCAN chemical potentials, in eV from the pure elements'": {"V-rich": {"V": 0.0, "N": -2.71}, "N-rich": {"V": -2.71, "N": 0.0}}}, "sites": {"on the V site": {"solution energy, eV": {"against pure V": {"r²SCAN": 7.1, "PBEsol": 7.04, "RPBE": 6.79, "optB86b-vdW": 6.96}, "V-rich": {"r²SCAN": 7.1, "PBEsol": 7.04, "RPBE": 6.79, "optB86b-vdW": 6.96}, "N-rich": {"r²SCAN": 4.39, "PBEsol": 4.28, "RPBE": 4.85, "optB86b-vdW": 4.23}}, "agreement": "r²SCAN, PBEsol, RPBE and optB86b-vdW put its value against pure V from 6.79 to 7.10 eV, a spread of 4% of r²SCAN's value.", "in r²SCAN": {"guest's nearest atoms' distances, Å": {"N": [2.22, 2.22, 2.22, 2.22, 2.22, 2.22], "V": [2.63, 2.63, 2.76, 2.76, 2.76, 2.76, 2.77, 2.77]}, "guest's Bader charge, e": 0.9, "guest's Bader volume, Å³": 11.4, "guest's moment, μB": -0.03, "relaxation volume, Å³": 8.0, "those distances in the perfect crystal, Å": {"N": [2.05, 2.05, 2.05, 2.05, 2.05, 2.05], "V": [2.63, 2.63]}, "guest's distance from the site, Å": 0.0, "largest move of a host atom, Å": 0.17, "strain energy of the fixed cell, eV": 0.07, "atoms around the guest (x y z from it, Å)": "N 1.48 -0.86 1.41; N 1.48 -0.86 -1.41; N -1.48 -0.86 1.41; N -1.48 -0.86 -1.41; N 0.00 1.71 -1.41; N 0.00 1.71 1.41; V 0.00 0.00 2.63; V 0.00 0.00 -2.63; V 1.40 -2.39 0.00; V -1.40 -2.38 0.00; V 2.76 -0.02 0.00; V 1.37 2.40 0.00; V -2.77 -0.02 0.00; V -1.37 2.40 0.00; N 0.00 -3.15 1.31; N 0.00 -3.15 -1.31; N 2.72 1.57 -1.31; N 2.72 1.57 1.31; N -2.73 1.57 1.31; N -2.73 1.57 -1.31"}}, "on the N site": {"solution energy, eV": {"against pure N": {"r²SCAN": 13.22, "PBEsol": 13.26, "RPBE": 12.16, "optB86b-vdW": 13.0}, "V-rich": {"r²SCAN": 10.51, "PBEsol": 10.5, "RPBE": 10.21, "optB86b-vdW": 10.27}, "N-rich": {"r²SCAN": 13.22, "PBEsol": 13.26, "RPBE": 12.16, "optB86b-vdW": 13.0}}, "agreement": "r²SCAN, PBEsol, RPBE and optB86b-vdW put its value against pure N from 12.16 to 13.26 eV, a spread of 8% of r²SCAN's value.", "in r²SCAN": {"guest's nearest atoms' distances, Å": {"V": [2.3, 2.3, 2.3, 2.3, 2.3, 2.3], "N": [2.65, 2.65, 2.75, 2.75, 2.75, 2.75, 2.76, 2.76]}, "guest's Bader charge, e": -0.19, "guest's Bader volume, Å³": 13.5, "guest's moment, μB": 0.22, "relaxation volume, Å³": 18.3, "those distances in the perfect crystal, Å": {"V": [2.05, 2.05, 2.05, 2.05, 2.05, 2.05], "N": [2.63, 2.63]}, "guest's distance from the site, Å": 0.0, "largest move of a host atom, Å": 0.25, "strain energy of the fixed cell, eV": 0.35, "atoms around the guest (x y z from it, Å)": "V 0.00 -1.79 1.45; V 0.00 -1.79 -1.45; V 1.55 0.90 -1.45; V 1.55 0.90 1.45; V -1.55 0.89 -1.45; V -1.55 0.89 1.45; N 0.00 0.00 2.65; N 0.00 0.00 -2.65; N 1.35 -2.40 0.00; N 2.75 0.03 0.00; N -1.36 -2.40 0.00; N 1.40 2.37 0.00; N -2.75 0.03 0.00; N -1.40 2.37 0.00; V 2.73 -1.57 1.32; V 2.73 -1.57 -1.32; V -2.73 -1.57 -1.32; V -2.73 -1.57 1.32; V 0.00 3.15 -1.32; V 0.00 3.15 1.32"}}, "added, as an interstitial": {"solution energy, eV": {"r²SCAN": 15.97, "PBEsol": 15.87, "RPBE": 15.16, "optB86b-vdW": 15.56}, "agreement": "r²SCAN, PBEsol, RPBE and optB86b-vdW put it from 15.16 to 15.97 eV, a spread of 5% of r²SCAN's value.", "in r²SCAN": {"form": "The guest is on a site of V, 0.41 Å from its centre. Empty or shared site: V (3.0 Å from the guest). An atom of V (2.2 Å from the guest) lies off the sites, 1.88 Å from an atom of N. An atom of V (4.1 Å from the guest) lies off the sites, 1.77 Å from an atom of N.", "guest's nearest atoms' distances, Å": {"N": [2.07, 2.07, 2.07, 2.54, 2.54, 2.56], "V": [2.17, 2.32]}, "guest's Bader charge, e": 0.62, "guest's Bader volume, Å³": 11.8, "guest's moment, μB": 0.0, "relaxation volume, Å³": 28.1, "atoms around the guest (x y z from it, Å)": "N 1.55 -0.90 1.04; N -1.55 -0.90 1.04; N 0.00 1.77 1.07; V 0.00 0.04 -2.17; V 0.00 -0.01 2.32; N 1.56 -0.92 -1.77; N -1.56 -0.92 -1.78; N 0.00 1.87 -1.75; V -2.77 -0.02 -0.42; V 2.77 -0.02 -0.42; V -1.37 2.42 -0.40; V 1.37 2.42 -0.40; V 1.40 -2.40 -0.41; V -1.40 -2.40 -0.41; N -2.73 1.57 0.91; N 2.73 1.57 0.91; N 0.00 -3.16 0.89", "strain energy of the fixed cell, eV": 0.82}}}, "compared": {"V-rich": {"lowest of these sites": {"r²SCAN": "V site", "PBEsol": "V site", "RPBE": "V site", "optB86b-vdW": "V site"}, "each route's highest saddle over the guest on its lowest site, eV": {"as an interstitial": {"r²SCAN": 10.32, "PBEsol": 10.59, "RPBE": 9.96, "optB86b-vdW": 10.22}, "by V vacancies": {"r²SCAN": 6.49, "PBEsol": 6.97, "RPBE": 5.93, "optB86b-vdW": 6.75}, "by N vacancies": {"r²SCAN": 7.18, "PBEsol": 6.91, "RPBE": 6.54, "optB86b-vdW": 6.67}}, "lowest of these routes": {"r²SCAN": "by V vacancies", "PBEsol": "by N vacancies", "RPBE": "by V vacancies", "optB86b-vdW": "by N vacancies"}}, "N-rich": {"lowest of these sites": {"r²SCAN": "V site", "PBEsol": "V site", "RPBE": "V site", "optB86b-vdW": "V site"}, "each route's highest saddle over the guest on its lowest site, eV": {"as an interstitial": {"r²SCAN": 13.03, "PBEsol": 13.35, "RPBE": 11.9, "optB86b-vdW": 12.95}, "by V vacancies": {"r²SCAN": 3.78, "PBEsol": 4.22, "RPBE": 3.98, "optB86b-vdW": 4.01}, "by N vacancies": {"r²SCAN": 15.31, "PBEsol": 15.18, "RPBE": 12.38, "optB86b-vdW": 14.87}}, "lowest of these routes": {"r²SCAN": "by V vacancies", "PBEsol": "by V vacancies", "RPBE": "by V vacancies", "optB86b-vdW": "by V vacancies"}}}, "notes_on_the_results": {"doubts": ["The final run for the guest on the N site fell 0.29 eV into another electronic or magnetic state, and the atoms weren't relaxed again.", "The route by V vacancies has doubts, which its own record lists.", "The route by N vacancies has doubts, which its own record lists."]}, "run_times": ["r²SCAN relaxation of the perfect supercell, in our DFT code (128 atoms): 50 s on 16 vCPUs (AMD EPYC).", "r²SCAN single points at the full cutoff, on the fine mesh with a search for lower electronic states, and on the coarse mesh, in our DFT code (128 atoms): 379 s on 32 vCPUs (AMD EPYC).", "single points in PBEsol, RPBE, optB86b-vdW, in our DFT code (128 atoms): 97 s on 8 vCPUs (AMD EPYC).", "relaxations of a reference crystal or molecule in each functional, in our DFT code, 8 runs (1 to 2 atoms): 8 to 26 s each on 8 vCPUs (AMD EPYC).", "a search for single sites' forms with the learned potential PET-OMat-S 1.0, which only proposes structures, 2 runs (128 atoms): 62 to 102 s each on 4 vCPUs (AMD EPYC).", "r²SCAN relaxations of one site, in our DFT code, 2 runs (128 atoms): 84 to 143 s each on 8 vCPUs (AMD EPYC 9755).", "r²SCAN single points at the full cutoff, on the fine mesh with a search for lower electronic states, and on the coarse mesh, in our DFT code, 7 runs (128 to 129 atoms): 38 to 91 s each on one H100.", "single points in PBEsol, RPBE, optB86b-vdW, in our DFT code, 3 runs (128 to 129 atoms): 35 to 59 s each on one H100.", "a search for forms and paths with the learned potential PET-OMat-S 1.0, which only proposes structures (129 atoms): 2,756 s on 8 vCPUs (Intel Xeon).", "a stretch of the search for the lowest path, which is many r²SCAN relaxations and elastic bands, in our DFT code (129 atoms): 1,482 s on one H100."]}